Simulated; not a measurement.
{"subject": "Diffusion of one Ga adatom on Nb(110)", "series": ["Adatoms on Nb(110), in which the adatom changes", "Ga adatoms on metals' bcc (110) faces, in which the substrate's metal changes"], "substrate": "The cell has Nb₆₄ and one adatom, in 11.41 × 11.41 Å at 109°, and is 22.5 Å high. It was cut from the bcc crystal (a = 3.294 Å in r²SCAN+rVV10), with close-packed rows along x, and its lowest 32 atoms are held. The clean slab was relaxed in each semilocal method, also from one random shake, which found nothing lower by over 0.02 eV. No other reconstruction was tried, whatever the real face does.", "method": {"r²SCAN+rVV10": "Plane-wave PAW in the DFT code, with a cutoff of 450 eV (the middle of a smooth one), 3 × 3 k-points centred on Γ, Gaussian smearing of 0.15 eV extrapolated to zero, and a dipole correction. Sites and saddles were run without spin, unless a test of each found a lower magnetic state. Each site and saddle is converged to 0.03 eV/Å on DFT's own forces, and each saddle's DFT curvature along its path is negative or nearly zero, unless a doubt says otherwise. Forces had an SCF tolerance of 1e-6 eV an atom, which is looser than the default. Each energy had the default, and the program's search for lower electronic states.", "PBEsol": "Converged in the same way at its own lattice constant (-0.7%), with a cutoff of 420 eV. Its points began at r²SCAN+rVV10's, and it had no search of its own for other sites or paths.", "RPBE": "Converged in the same way at its own lattice constant (+1.1%), with a cutoff of 420 eV. Its points began at r²SCAN+rVV10's, and it had no search of its own for other sites or paths.", "search": "The learned potential PET-MAD-S v1.6.0, corrected to this case's 14 r²SCAN+rVV10 points, proposed the structures. From 6 unlike places it found 1 site and traced 2 paths between sites, and 2 exchanges with one surface atom, of which DFT followed the lowest if it came within about 0.6 eV of the hops. Every energy here is DFT's, but which sites a saddle joins, and the stability of each point in other directions, rest on that corrected potential. An exchange that DFT didn't follow can still end far below the adatom's lowest site.", "left_out": "The energies have no zero-point or thermal part, and no spin–orbit coupling. The cell is neutral, and the surface has no defects but those named."}, "known_errors": ["Against 87 measured barriers on flat faces, mostly of metals, r²SCAN+rVV10's median error is 26% (0.08 eV), more often too high than too low, which misses our mark of 20%. Between cases that share an adatom or a substrate and differ by over 0.1 eV, it has the right order in 169 of 186 pairs, with a mean error of 47% of the mean difference. The measurements have errors too, and those of different laboratories sometimes differ severalfold. On the 67 that all three have, the median errors are 25% in r²SCAN+rVV10, 26% in PBEsol and 19% in RPBE.", "Against 26 measured adsorption energies of metal atoms, nearly all on metals, r²SCAN+rVV10's median error is 26% (0.53 eV; always guessing the measured median gives 15%), and it binds too strongly in 21. That misses our mark of 10%.", "A harder search from other starts, begun on another potential, was made for 24 random cases of this sort. It changed none of 31 barriers by over 0.03 eV, and 2 more had a value in only one of the searches. Rearranged structures are only met by chance, and it met one over 0.1 eV below the usual search's lowest in 1 of those cases. In one its lowest site was 1.6 eV (20%) higher.", "In 15 random cases on flat metals, two more layers with a finer k-mesh and more vacuum changed barriers by a mean of 0.01 eV (2% of their mean size) and at most 0.03 eV, and adsorption energies by a mean of 0.04 eV (1% or less of their mean size) and at most 0.14 eV. In 1 case the larger cell gave no barrier. In one more the two cells' lowest sites were unlike structures, 2.8 eV apart.", "In 11 random cases on flat metals, a wider cell changed barriers by a mean of 0.01 eV (3% of their mean size) and at most 0.07 eV, and adsorption energies by a mean of 0.04 eV (1% of their mean size) and at most 0.11 eV. In one more the two cells' lowest sites were unlike structures, 1.1 eV apart."], "meanings": "An adsorption energy is from the clean slab and the free atom, and is negative where the atom binds. A barrier for hopping is the highest saddle on the lowest route that was found from the adatom's lowest site to a copy of it, less that site's energy. A structure counts as rearranged, and not as a site, if an atom of the slab has left its place, or if the adatom lies over 2 Å below where it would touch the slab from above (by covalent radii).", "energies_eV": {"barrier for hopping, in the easiest direction": {"r²SCAN+rVV10": 0.29, "PBEsol": 0.286, "RPBE": 0.22}, "adsorption energy": {"r²SCAN+rVV10": -3.397, "PBEsol": -3.389, "RPBE": -2.646}}, "agreement_between_methods": ["The barrier for hopping spans 0.070 eV among these 3 methods, or 26% of their mean size.", "The adsorption energy spans 0.751 eV among these 3 methods, or 24% of their mean size.", "They agree on the sign of each energy that more than one of them gives."], "rates_per_second": {"about": "At 25, 100, 250 and 400 °C, for crossing one copy of that saddle from the site that its barrier counts from, by transition-state theory with no tunnelling or recrossing. Every method takes r²SCAN+rVV10's prefactors, which treat the adatom alone, on a held slab, as a quantum harmonic oscillator. The prefactors haven't been checked against measurements, and an error of 0.1 eV in a barrier changes a rate 49-fold at 25 °C and 5.6-fold at 400 °C.", "hopping, in the easiest direction": {"prefactor": "2.4e12, 2.4e12, 2.4e12, 2.4e12 (from vibrations of 1.7, 4.0 and 4.8 THz at the site, and 2.9 and 4.6 THz across the saddle)", "r²SCAN+rVV10": "3.0e7, 2.9e8, 3.8e9, 1.6e10", "PBEsol": "3.5e7, 3.3e8, 4.2e9, 1.7e10", "RPBE": "4.6e8, 2.5e9, 1.8e10, 5.3e10", "fastest_over_slowest": "15, 8.8, 4.7, 3.3"}}, "routes_in_r²SCAN+rVV10": {"barrier for hopping, in the easiest direction": "Routes of this height span the whole plane. On the corrected potential one of them has 1 move, of 2.9 Å, and advances by (-2.9, 0.0) Å."}, "sites_and_saddles_in_r²SCAN+rVV10": {"lowest site": {"place": "a long bridge (the lattice's own site)", "nearest_neighbours_A": "2 Nb at 2.59, 2 Nb at 2.95", "height_over_the_clean_slab's_outermost_atom_A": 1.84, "most_displaced_atom_of_the_slab": "Nb, by 0.13 Å", "adatom's_Bader_charge_e": -0.4, "adatom's_Hirshfeld_moment_muB": 0.0, "change_in_the_work_function_eV": -0.04, "atoms_around_the_adatom_A": "Ga 0.00 0.00 0.00; Nb -1.02 -1.45 -1.88; Nb 1.02 1.45 -1.88; Nb 1.93 -1.36 -1.77; Nb -1.93 1.37 -1.77; Nb 0.00 0.00 -4.04"}, "saddle of the hop": {"energy_over_the_lowest_site_eV": 0.29, "place": "a short bridge", "nearest_neighbours_A": "2 Nb at 2.61", "height_over_the_clean_slab's_outermost_atom_A": 2.0, "most_displaced_atom_of_the_slab": "Nb, by 0.18 Å", "adatom's_Bader_charge_e": -0.33, "adatom's_Hirshfeld_moment_muB": 0.0, "change_in_the_work_function_eV": -0.08, "adatom's_rough_share_of_the_motion_along_the_path": 0.95, "atoms_around_the_adatom_A": "Ga 0.00 0.00 0.00; Nb -1.58 0.06 -2.07; Nb 1.58 -0.06 -2.07; Nb -0.45 -2.62 -1.91; Nb 0.45 2.62 -1.91; Nb -2.42 2.74 -1.97; Nb 2.43 -2.74 -1.97"}}, "clean_surface": {"work_function_eV": {"r²SCAN+rVV10": 4.67, "PBEsol": 4.6, "RPBE": 4.35}, "top_layer's_d_band_centre_from_the_Fermi_level_eV": {"r²SCAN+rVV10": {"Nb": 0.98}}}, "free_atom": {"moment_muB": {"r²SCAN+rVV10": 1.0, "PBEsol": 1.0, "RPBE": 1.0}}, "run_times": ["r²SCAN+rVV10 relaxation of a bulk metal in the DFT code (1 atoms): 10 s on 8 vCPUs (AMD EPYC).", "r²SCAN+rVV10 relaxation of a clean slab (64 atoms): 424 s on 16 vCPUs (AMD EPYC).", "search for sites and paths on the learned potential PET-MAD-S v1.6.0 (65 atoms): 115 s on 8 vCPUs (Intel Xeon).", "r²SCAN+rVV10 single points that steer the search in the DFT code, 3 runs (65 atoms): 10 to 18 s each on one H100.", "search for sites and paths on the learned potential PET-MAD-S v1.6.0, corrected to the DFT points so far, 3 runs (65 atoms): 150 to 397 s each on 8 vCPUs (AMD EPYC, Intel Xeon).", "r²SCAN+rVV10 points that settle a minimum, and its search for lower states, in the DFT code (65 atoms): 61 s on one H100.", "r²SCAN+rVV10 points that settle a saddle, and its search for lower states, in the DFT code (65 atoms): 52 s on one H100.", "r²SCAN+rVV10 single point of a clean slab, with the search for lower states, in the DFT code (64 atoms): 1,320 s on 16 vCPUs (Intel Xeon).", "r²SCAN+rVV10 states of a free atom in the DFT code (1 atoms): 423 s on 8 vCPUs (Intel Xeon).", "r²SCAN+rVV10 single points for the adatom's vibrations in the DFT code, 2 runs (65 atoms): 25 to 26 s each on one H100.", "PBEsol relaxation of a bulk metal in the DFT code (1 atoms): 8 s on 8 vCPUs (AMD EPYC).", "PBEsol relaxation of a clean slab, 2 runs (64 atoms): 22 to 318 s each on 16 vCPUs (AMD EPYC).", "PBEsol single point of a clean slab, with the search for lower states, in the DFT code (64 atoms): 333 s on 16 vCPUs (AMD EPYC).", "PBEsol states of a free atom in the DFT code (1 atoms): 41 s on 8 vCPUs (AMD EPYC).", "PBEsol points that settle a minimum, and its search for lower states, in the DFT code (65 atoms): 40 s on one H100.", "PBEsol points that settle a saddle, and its search for lower states, in the DFT code (65 atoms): 37 s on one H100.", "RPBE relaxation of a bulk metal in the DFT code (1 atoms): 8 s on 8 vCPUs (AMD EPYC).", "RPBE relaxation of a clean slab, 2 runs (64 atoms): 37 to 348 s each on 16 vCPUs (AMD EPYC).", "RPBE single point of a clean slab, with the search for lower states, in the DFT code (64 atoms): 356 s on 16 vCPUs (AMD EPYC).", "RPBE states of a free atom in the DFT code (1 atoms): 42 s on 8 vCPUs (AMD EPYC).", "RPBE points that settle a minimum, and its search for lower states, in the DFT code (65 atoms): 30 s on one H100.", "RPBE points that settle a saddle, and its search for lower states, in the DFT code (65 atoms): 41 s on one H100."]}